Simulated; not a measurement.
{"formula": "RuP3", "space_group": "P-1", "property": "quasiparticle band gap", "method": {"name": "G₀W₀ from r²SCAN, without phonons or spin–orbit coupling, but for the values that name the coupling", "program": "dft", "known_error": "In our tests on nine compounds of Fe, Co, Ni, Ru or Pt without moments, whose gaps are under 3 eV, G₀W₀ from r²SCAN missed the measured gap by 0.25 eV on average, and was usually too wide."}, "notes": ["For the gap with spin–orbit coupling, each band edge is moved as the coupling moves it in r²SCAN.", "The DFT code gives the quasiparticle levels, and our own scripts extrapolate them in plane waves and k-points and interpolate them onto a denser mesh of k-points.", "Coordinates of k are in the reciprocal axes of the conventional cell."], "values": {"band_gap_eV": 1.46, "gap_type": "indirect", "valence_top_at": "Γ", "conduction_bottom_at": "near k = (0.17, 0.32, 0.49)", "least_direct_gap_eV": 1.62, "least_direct_gap_at": "Γ", "numerical_error_eV": 0.06, "quasiparticle_weight_at_valence_top": 0.75, "quasiparticle_weight_at_conduction_bottom": 0.77, "gap_between_the_same_states_in_r²SCAN_eV": 1.18, "gap_between_the_same_states_with_bare_exchange_eV": 7.6, "band_gap_with_spin_orbit_eV": 1.45, "least_direct_gap_with_spin_orbit_eV": 1.61}, "structure": {"cell": {"a": 5.895, "b": 5.953, "c": 8.118, "alpha": 68.66, "beta": 70.26, "gamma": 72.78}, "sites": [["Ru", "2i", 0.2232, 0.3664, 0.0437], ["Ru", "2i", 0.2726, 0.0699, 0.6278], ["P", "2i", 0.1604, 0.7815, 0.3424], ["P", "2i", 0.1774, 0.6619, 0.7658], ["P", "2i", 0.1825, 0.0519, 0.9409], ["P", "2i", 0.3068, 0.4713, 0.5521], ["P", "2i", 0.3297, 0.0814, 0.3195], ["P", "2i", 0.3476, 0.6832, 0.0855]], "relaxed_in": "r²SCAN", "starting_structure": "a calculated one from the Materials Project"}, "ground_state": {"method": "r²SCAN", "program": "dft", "energy_above_hull_meV_per_atom": 0, "band_gap_eV": 1.18, "magnetic_order": "none"}, "notes_on_the_results": {"notes": ["On 32 k-points, with the screening and the empty bands cut off at 100 eV, G₀W₀'s gap is an unconverged 1.36 eV. Extrapolating the mesh, from 12 and 32 points, changes that by 0.00 eV. Extrapolating the basis, by runs with harder PAW files and cutoffs of up to 260 eV on a coarser mesh, and by a remainder that is fitted to higher cutoffs in small cells, changes it by +0.10 eV. An edge lies between the mesh's points, where the correction is interpolated. The numerical error is about ±0.06 eV, mostly from the basis.", "Spin–orbit coupling changes r²SCAN's gap by under 0.02 eV."]}, "run_times": {"this_property": ["G₀W₀@r²SCAN quasiparticle energies with their ground state, 4 runs (16 atoms): from 13 s (4 k-points, 618 bands, 100 eV screening cutoff) to 44 s (4 k-points, 1,240 bands, 165 eV screening cutoff) on 4 vCPUs (AMD EPYC), summing to 1.8 min.", "G₀W₀@r²SCAN quasiparticle energies with their ground state, 2 runs (16 atoms): 28 s (32 k-points, 618 bands, 100 eV screening cutoff) and 41 s (4 k-points, 2,393 bands, 260 eV screening cutoff) on 16 vCPUs (AMD EPYC).", "r²SCAN single point with band energies, 2 runs (16 atoms, 48 k-points): 12 s (bands at 2 k-points) and 13 s (bands at 17 k-points) on 4 vCPUs (AMD EPYC).", "r²SCAN+SOC single point with band energies (16 atoms, 48 k-points, with a search for the band edges over many further k-points): 16 s on 16 vCPUs (AMD EPYC).", "Together these used 31 vCPU-minutes."]}}